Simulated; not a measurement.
{"formula": "W2RuIr", "space_group": "Pmma", "property": "plasma frequency and Fermi velocity", "method": {"name": "r²SCAN", "program": "The DFT code and BoltzTraP2 26.3.1", "known_error": "In our tests on 28 metals, its plasma frequencies missed the measured ones by 13% in the median and were mostly too high, most of all in the magnets Fe and FeSn, at 1.7 and 2.6 times the measured."}, "notes": ["BoltzTraP2 interpolated the bands from 1956 irreducible k-points. The sums over the Fermi surface are at 300 K, without spin–orbit coupling. The plasma frequency is Drude's, unscreened. All electrons are taken to have one mean free path λ, which isn't calculated. Correlations that make electrons heavier are left out."], "values": {"plasma_frequency_eV": 7.27, "rms_fermi_velocity_1e5_m_per_s": 6.42, "resistivity_times_mean_free_path_1e-16_ohm_m2": 6.38, "lowest_plasma_frequency_eV": 6.64, "highest_plasma_frequency_eV": 7.95, "resistivity_times_mean_free_path_along_best_axis_1e-16_ohm_m2": 5.27, "resistivity_times_mean_free_path_along_worst_axis_1e-16_ohm_m2": 7.7}, "structure": {"cell": {"a": 3.922, "b": 3.852, "c": 7.843}, "sites": [["W", "2e", 0.25, 0, 0.1239], ["W", "2e", 0.25, 0, 0.6265], ["Ru", "2f", 0.25, 0.5, 0.8733], ["Ir", "2f", 0.25, 0.5, 0.3759]], "relaxed_in": "r²SCAN", "starting_structure": "a calculated one from the Alexandria database"}, "ground_state": {"method": "r²SCAN", "program": "dft", "energy_above_hull_meV_per_atom": 90, "magnetic_order": "none"}, "notes_on_the_results": {"notes": ["The plasma frequency is 7.95 eV along a, 7.16 along c and 6.64 along b, with a root mean square of 7.27. On their own k-mesh, these sums have 0.73 states per eV and atom at the Fermi level.", "The resistivity times λ is 5.27 × 10⁻¹⁶ Ω m² along a, 6.64 along c and 7.70 along b, with a harmonic mean of 6.38."]}, "run_times": {"this_property": ["r²SCAN single point with band energies (8 atoms, 392 k-points, bands at 117 k-points): 11 s on 4 vCPUs (AMD EPYC).", "r²SCAN single point with band energies, 7 runs (8 atoms, 392 k-points): from 8 s (bands at 320 k-points) to 23 s (bands at 978 k-points) on 16 vCPUs, summing to 94 s.", "BoltzTraP2, band interpolation and Boltzmann transport, 4 runs (8 atoms, 10 bands): from 12 s (729 irreducible k-points) to 28 s (1,956 irreducible k-points) on 4 vCPUs (Intel Xeon), summing to 68 s.", "Together these used 30 vCPU-minutes."]}}